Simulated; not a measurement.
{"formula": "Cs3PbF6", "space_group": "P2_1/c", "property": "relaxed structure and formation energy", "method": {"name": "r²SCAN", "program": "dft", "known_error": "On oxides and halides in our tests, it missed measured formation enthalpies by 0.07 eV per atom and volumes by 1% on average. Its competing phases and elements may have used any of our builds. Put on one zero, their energies agreed within 0.13 meV per atom in nine of ten, but about one magnetic run in fifty ended in another state."}, "notes": ["A learned potential took the relaxation's first steps, and DFT finished it. No distortion of lower symmetry was looked for, except any that an order of spins or orbitals brings, so the crystal may be unstable against one.", "The values with spin–orbit coupling rest on a further run, with no atom moved and the spins started along c. All the others leave it out. In our tests on four compounds of Pb, formation energies lay 0.12 eV per atom below measured enthalpies on average without the coupling, and 0.03 below with it.", "The hull is built from a list of measured and predicted phases of these elements, in the same method. Most of those were relaxed by a learned potential and then loosely by DFT, which in a few left the potential's cell as it was.", "Without spin–orbit coupling, which lowers free atoms of Tl, Pb, Bi and Po, the cohesive energy is too high.", "A label such as Cs1 counts that element's sites, in the structure's order.", "The formation energy is relative to bcc Cs, fcc Pb and F₂ molecules.", "Our list of phases has no other structure of this formula, so none was compared.", "Its gap is called direct or indirect in the zone of the magnetic cell, which is twice as large as the crystal's primitive cell and folds its bands.", "r²SCAN can choose the wrong magnetic order, or give one to a crystal that really has none."], "caution": "Some of these results are doubtful; see the notes after them.", "values": {"formation_energy_eV_per_atom": -2.688, "energy_above_hull_meV_per_atom": 41, "cohesive_energy_eV_per_atom": 3.7, "band_gap_eV": 0.62, "gap_is_direct": true, "least_direct_gap_eV": 0.62, "density_g_per_cm3": 4.89, "volume_Å3_per_atom": 24.44, "magnetic_order": "antiferromagnetic", "kind_of_order_is_decided_in_this_method": false, "net_moment_μB_per_formula_unit": 0.0, "formation_energy_with_spin_orbit_eV_per_atom": -2.656, "band_gap_with_spin_orbit_eV": 0.62, "dimensions_of_bonding": 3, "is_polar": false, "nearest_neighbours_Å": {"Pb–F": 2.25, "Cs–F": 2.88}, "neighbours": {"Cs1": "6 F (2 at 2.88, 2 at 2.91 and 2 at 2.95 Å) [CsF₆ octahedron, angles 85 to 95°]", "Cs2": "8 F at 2.98 to 3.65 Å [1 more F at 4.12 Å]", "Pb": "6 F (4 at 2.25 and 2 at 2.26 Å) [PbF₆ octahedron]", "F1": "1 Pb at 2.25 Å and 4 Cs at 2.88 to 3.49 Å", "F2": "1 Pb at 2.26 Å and 4 Cs (3 at 2.95 to 3.20 and 1 at 3.65 Å)", "F3": "1 Pb at 2.25 Å and 3 Cs (1 at 2.91, 1 at 2.98 and 1 at 3.04 Å)"}, "lowest_mixture_of_other_formulas": [{"formula": "Cs2PbF6", "space_group": "P-3m1", "share_of_atoms": 0.45, "formation_energy_eV_per_atom": -2.656, "structure_is_by_analogy": true}, {"formula": "CsF", "space_group": "Fm-3m", "share_of_atoms": 0.3, "formation_energy_eV_per_atom": -2.856, "structure_is_from": "the Materials Project"}, {"formula": "CsPbF3", "space_group": "Pnma", "share_of_atoms": 0.25, "formation_energy_eV_per_atom": -2.709, "structure_is_by_analogy": true}], "energy_above_that_mixture_meV_per_atom": 41}, "structure": {"cell": {"a": 6.926, "b": 7.177, "c": 12.028, "beta": 125.15}, "sites": [["Cs", "2a", 0, 0, 0], ["Cs", "4e", 0.2337, 0.0456, 0.7485], ["Pb", "2d", 0.5, 0, 0.5], ["F", "4e", 0.1965, 0.1774, 0.457], ["F", "4e", 0.2654, 0.7465, 0.4362], ["F", "4e", 0.3839, 0.0484, 0.2849]], "relaxed_in": "r²SCAN", "before_relaxation": {"source": "a calculated one from the Alexandria database", "space_group": "P2_1/c", "cell": {"a": 7.023, "b": 7.258, "c": 12.225, "beta": 125.05}, "sites": [["Cs", "2a", 0, 0, 0], ["Cs", "4e", 0.2353, 0.0446, 0.7477], ["Pb", "2d", 0.5, 0, 0.5], ["F", "4e", 0.1931, 0.1745, 0.4568], ["F", "4e", 0.2703, 0.7426, 0.4375], ["F", "4e", 0.3831, 0.0482, 0.2846]]}}, "notes_on_the_results": {"notes": ["The relaxed crystal is itself among the listed phases, one from Alexandria.", "The magnetic order is undecided, since the lowest states are too close to rank with confidence.", "The gap depends on the order: in r²SCAN and on the same k-points, another state, with a net moment of 1.0 μB per formula unit, has a gap that is 0.25 eV narrower.", "Spin–orbit coupling changes the gap by at most a third, and on average narrows the direct gaps by under a third of the least one, so the bands are taken not to be inverted by it. Its band edges weren't searched for again with spin–orbit coupling, so its gap with that may be too wide.", "Where a spin is spread over several atoms, as here, the gap in r²SCAN was typically about half of HSE06's in our tests.", "By the formula's charges, its Pb has a partly filled s shell, so in the real crystal those ions may split into two valences, and have no moments. In our tests the lowest forms of BaBiO₃, SrBiO₃ and BiO₂ had two Bi sites and no moments."]}, "run_times": {"relaxation_and_ground_state": ["The learned potential PET-MAD, first guess at the structure, which DFT may not use (20 atoms): 9 s on 4 vCPUs (AMD EPYC).", "r²SCAN single point, 5 runs (20 atoms, 24 k-points): from 15 s (light settings) to 40 s (spin-polarised, light settings) on 4 vCPUs (Intel Xeon), summing to 2.5 min.", "r²SCAN single point, 10 runs (spin-polarised): from 10 s (40 atoms, 12 k-points, light settings) to 49 s (40 atoms, 48 k-points) on 16 vCPUs (Intel Xeon), summing to 3.5 min.", "r²SCAN relaxation (20 atoms, 36 k-points, spin-polarised, 4 steps): 21 s on 16 vCPUs (Intel Xeon).", "r²SCAN single point with band energies, 4 runs (40 atoms, spin-polarised): from 45 s (48 k-points, bands at 10 k-points) to 2.5 min (48 k-points, bands at 73 k-points) on 16 vCPUs (Intel Xeon), summing to 5.5 min.", "r²SCAN+SOC single point with band energies (40 atoms, 12 k-points, bands at 14 k-points): 2.6 min on 16 vCPUs (Intel Xeon).", "Together these used 3.4 vCPU-hours."]}}